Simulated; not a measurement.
{"formula": "Ba2Au4ZnSn3", "space_group": "P-4m2", "property": "relaxed structure and formation energy", "method": {"name": "r²SCAN", "program": "dft", "known_error": "On alloys and other crystals with few anions or none in our tests, it missed measured formation enthalpies by 0.05 eV per atom and volumes by 1.5% on average. Its competing phases and elements may have used any of our builds. Put on one zero, their energies agreed within 0.13 meV per atom in nine of ten, but about one magnetic run in fifty ended in another state."}, "notes": ["A learned potential took the relaxation's first steps, and DFT finished it. No distortion of lower symmetry was looked for, except any that an order of spins or orbitals brings, so the crystal may be unstable against one.", "The values with spin–orbit coupling rest on a further run, with no atom moved. All the others leave it out.", "The hull is built from a list of measured and predicted phases of these elements, in the same method. Most of those were relaxed by a learned potential and then loosely by DFT, which in a few left the potential's cell as it was.", "In our tests the cohesive energies of 22 transition metals missed by 0.4 eV per atom on average, and a compound carries its elements' errors in proportion.", "The states at the Fermi level are averaged over about 0.1 eV.", "A label such as Au1 counts that element's sites, in the structure's order.", "The formation energy is relative to bcc Ba, fcc Au, hcp Zn and grey Sn.", "Our list of phases has no other structure of this formula, so none was compared.", "r²SCAN puts grey tin, the reference for Sn, about 0.1 eV per atom too far below white tin, the metal (against the real difference in Mehl et al., arXiv:2010.07168). So a metal's formation energy can be about 0.1 eV too high for each Sn atom, as our fit to measured intermetallics also finds, with a wide scatter. That changes its energy above the hull only where elemental Sn is a competing phase."], "structure": {"cell": {"a": 4.815, "c": 10.961}, "sites": [["Ba", "2g", 0, 0.5, 0.2484], ["Au", "1a", 0, 0, 0], ["Au", "1b", 0.5, 0.5, 0], ["Au", "2g", 0, 0.5, 0.618], ["Zn", "1c", 0.5, 0.5, 0.5], ["Sn", "1d", 0, 0, 0.5], ["Sn", "2g", 0, 0.5, 0.8712]], "relaxed_in": "r²SCAN", "before_relaxation": {"source": "a calculated one from the Alexandria database", "space_group": "P-4m2", "cell": {"a": 4.897, "c": 10.918}, "sites": [["Ba", "2g", 0, 0.5, 0.2475], ["Au", "1a", 0, 0, 0], ["Au", "1b", 0.5, 0.5, 0], ["Au", "2g", 0, 0.5, 0.6172], ["Zn", "1c", 0.5, 0.5, 0.5], ["Sn", "1d", 0, 0, 0.5], ["Sn", "2g", 0, 0.5, 0.8717]]}}, "values": {"formation_energy_eV_per_atom": -0.62, "energy_above_hull_meV_per_atom": 9, "cohesive_energy_eV_per_atom": 3.52, "band_gap_eV": 0.0, "states_at_fermi_level_per_eV_per_atom": 0.41, "unenhanced_sommerfeld_coefficient_mJ_per_K2_per_mol_of_atoms": 0.96, "density_g_per_cm3": 9.7, "volume_Å3_per_atom": 25.41, "magnetic_order": "none", "formation_energy_with_spin_orbit_eV_per_atom": -0.629, "band_gap_with_spin_orbit_eV": 0.0, "states_at_fermi_level_with_spin_orbit_per_eV_per_atom": 0.41, "dimensions_of_bonding": 3, "is_polar": false, "nearest_neighbours_Å": {"Au–Sn": 2.73, "Au–Zn": 2.73, "Ba–Au": 3.63}, "neighbours": {"Ba": "8 Au (4 at 3.63 and 4 at 3.71 Å), 6 Sn (4 at 3.65 and 2 at 3.66 Å) and 2 Zn at 3.66 Å [1 more Sn at 4.14 Å]", "Au1 and Au2": "4 Sn at 2.79 Å, 4 Au at 3.40 Å and 4 Ba at 3.63 Å", "Au3": "2 Zn at 2.73 Å, 3 Sn (2 at 2.73 and 1 at 2.77 Å) and 4 Ba at 3.71 Å", "Zn": "4 Au at 2.73 Å, 4 Sn at 3.40 Å and 4 Ba at 3.66 Å", "Sn1": "4 Au at 2.73 Å, 4 Zn at 3.40 Å and 4 Ba at 3.66 Å", "Sn2": "5 Au (1 at 2.77 and 4 at 2.79 Å) and 4 Ba at 3.65 Å [1 more Ba at 4.14 Å]"}, "lowest_mixture_of_other_formulas": [{"formula": "BaAu2Sn2", "space_group": "P4/nmm", "share_of_atoms": 0.5, "formation_energy_eV_per_atom": -0.641}, {"formula": "BaAu3Zn2", "space_group": "Cmcm", "share_of_atoms": 0.24, "formation_energy_eV_per_atom": -0.575, "structure_is_from": "OQMD"}, {"formula": "Ba2Au3ZnSn4", "space_group": "P-4m2", "share_of_atoms": 0.2, "formation_energy_eV_per_atom": -0.606, "structure_is_from": "Alexandria"}, {"formula": "BaAuSn", "space_group": "Imm2", "share_of_atoms": 0.06, "formation_energy_eV_per_atom": -0.807, "structure_is_from": "OQMD"}], "energy_above_that_mixture_meV_per_atom": 9}, "notes_on_the_results": {"notes": ["No lower state came from starting with parallel spins."]}, "run_times": {"relaxation_and_ground_state": ["The learned potential PET-MAD, first guess at the structure, which DFT may not use (10 atoms): 13 s on 4 vCPUs (AMD EPYC).", "r²SCAN single point, 5 runs (10 atoms): from 14 s (128 k-points, light settings) to 30 s (384 k-points) on 4 vCPUs (AMD EPYC), summing to 1.7 min.", "r²SCAN relaxation (10 atoms, 144 k-points, 4 steps): 31 s on 4 vCPUs (AMD EPYC).", "r²SCAN single point with band energies (10 atoms, 192 k-points, bands at 101 k-points): 16 s on 16 vCPUs (AMD EPYC).", "r²SCAN single point with density of states (10 atoms, 72 k-points, 576-point k-mesh for the density of states): 35 s on 4 vCPUs (AMD EPYC).", "r²SCAN+SOC single point with density of states (10 atoms, 72 k-points, 576-point k-mesh for the density of states): 34 s on 16 vCPUs (AMD EPYC).", "Together these used 25 vCPU-minutes."]}}